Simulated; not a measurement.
{"material": "amorphous SiO₂/largely crystalline HfO₂ with an oxide layer of 75% Dy and 25% Ta", "family": "dipole layers between amorphous silica and largely crystalline hafnia", "design": {"dopant": "Dy", "codopant": "Ta", "share": 25}, "added_cations_1e14_per_cm2": {"Dy": 5.44, "Ta": 1.81}, "method": "Learned potentials made this structure. NEP89 quenched the two films, and PET-MAD relaxed them, and then, with every mass set to 25 u, melted the middle of the stack at 5000 K, held it at 3200 K for 4.5 ps, cooled it to 1400 K in 9 ps and then to 100 K, and relaxed it. r²SCAN in our DFT code at 500 eV (PAW, Γ point, dipole correction) then relaxed it for up to 12 steps, towards 0.12 eV/Å. Atoms tagged 0 stayed where the potentials put them, and those tagged 2 moved as one body. The undoped stacks' and crystalline oxides' values were calculated beforehand in our DFT code, with the same PAW files. A threshold shift is the vacuum step of a blank, which is the same stack with a layer of HfO₂, less this stack's. The learned potential is poor for open 4f shells, so it melted Y in place of Dy, and only the DFT relaxation tells the two apart. There Dy is trivalent, with its 4f electrons held in the core, so their levels are left out of the gap.", "check_against_measurements": "This method missed its check: for six elements, differences between mean shifts were 0.32 V off, where 0.25 was allowed and predicting no change gives 0.44. That supports a large change's direction, and not its size. The other quantities are unchecked. Measured with Dy alone, in other stacks: about −0.25 V from a 1 nm cap, of which an unknown share reached the interface (Van Elshocht et al., Journal of Vacuum Science and Technology B 27, 209, 2009).", "limits": "There is no silicon channel, gate metal or fixed charge, and the layer was put at the interface by hand. The potentials have no explicit long-range electrostatics. PET-MAD's energies favour large dipoles more than r²SCAN's do, so it probably exaggerates differences between layers. The slab's free faces can set its gap. The melt's height is fixed by an assumed volume for each oxide, which the added thickness mostly repeats.", "note": "This is one small glass. Its step scatters from glass to glass by 0.6 to 1.2 V, depending on the layer, so only the mean of many is a prediction. A state's shares are as our DFT code divides it among the atoms, and another division would give other shares.", "caution": "Some of these results are doubtful; see the notes after them.", "zero_of_the_shifts": "The blank only adds HfO₂ to HfO₂, which should shift nothing, yet its vacuum step lies 0.26 ± 0.05 V from that of the stack with no layer, for an unknown cause. So the zero of these shifts is unsure by about that much, and those from the blank were mostly more negative than the measured ones.", "threshold_shift_of_all_cells_V": {"mean": -0.302, "standard_error": 0.072, "cells": 127, "mean_from_the_stack_with_no_layer": -0.039}, "r2SCAN": {"vacuum_step_hafnia_less_silica_eV": -1.015, "slab_gap_eV": 4.367, "highest_filled_state_shares": {"O": 0.95, "Si": 0.02, "Hf": 0.01, "Dy": 0.01, "Ta": 0.0}, "lowest_empty_state_shares": {"O": 0.4, "Si": 0.0, "Hf": 0.6, "Dy": 0.0, "Ta": 0.0}, "threshold_shift_V": 0.017, "largest_force_left_eV_per_angstrom": 0.115, "dopants": {"Dy": {"effective_coordination_number": 5.38, "oxygen_bond_angstrom": 2.265, "share_of_its_oxygens_on_Si": 0.34, "share_of_its_oxygens_on_Hf": 0.55}, "Ta": {"effective_coordination_number": 4.55, "oxygen_bond_angstrom": 1.904, "share_of_its_oxygens_on_Si": 0.2, "share_of_its_oxygens_on_Hf": 0.5}}, "Si_O_Si_bridges": 44, "oxygens_on_one_Si": 8, "O_O_bonds": 0}, "structure_from_the_learned_potentials": {"cell_angstrom": [10.5, 10.5, 29.0], "elements": "O O Si Si Si Si O Si O O O Si O O O O O O O O Si Si Si Si O O O O O O O Si O O O O O O Si O Si O O O Si Si Si Si O O Si Si Si O O O Si O O O O O O Si Si Si O O O O O O Hf O O O Hf O Hf O O Hf Hf O Hf O O O O Hf O Hf Hf O O O O O O O O O O O O O O O O Hf O O Hf Hf O Hf O O O O Hf Hf Hf O Hf Hf Hf Hf O O O O O O Hf O O O O Hf Hf O O Hf O Dy Dy Dy O O O O Ta O Dy O O Dy O O Dy O O O Ta O", "tags": "0100001111100111010100100100001000100110110110111110111110110001001100001121112222212221222111221122212121111112122221121212122112112221121121211111111111111111111111", "positions_angstrom": [[1.488, 1.186, 6.919], [3.469, 1.407, 9.811], [5.208, 3.607, 6.263], [2.001, 6.512, 8.484], [0.108, 1.765, 7.614], [2.524, 10.424, 6.693], [10.43, 3.781, 11.234], [8.46, 1.032, 11.964], [1.386, 5.714, 14.243], [4.738, 1.706, 12.031], [7.747, 2.448, 11.949], [10.142, 4.735, 7.914], [2.964, 9.984, 8.212], [9.453, 8.724, 10.485], [4.576, 9.662, 10.261], [8.515, 0.306, 13.418], [0.076, 7.246, 5.12], [8.252, 7.932, 12.68], [6.92, 10.474, 6.132], [5.564, 9.61, 12.654], [5.449, 0.636, 6.466], [6.545, 5.991, 6.405], [2.86, 5.256, 13.665], [3.738, 6.014, 6.128], [5.057, 3.62, 7.88], [6.473, 3.798, 10.037], [7.717, 6.801, 5.649], [5.443, 2.107, 5.786], [2.614, 6.814, 5.296], [1.752, 9.341, 5.762], [2.464, 6.98, 9.956], [5.653, 4.68, 8.943], [9.348, 0.839, 7.104], [1.266, 7.563, 7.488], [6.784, 8.381, 10.433], [9.539, 5.99, 7.093], [3.376, 6.123, 7.713], [4.572, 7.42, 11.564], [9.462, 5.027, 10.825], [9.103, 8.836, 6.235], [4.633, 0.427, 13.109], [0.319, 1.886, 9.244], [10.342, 3.314, 7.133], [10.092, 1.167, 11.635], [6.926, 3.836, 11.623], [9.23, 7.217, 6.049], [3.259, 1.482, 11.398], [5.437, 8.718, 11.231], [4.535, 5.368, 9.906], [9.194, 4.704, 9.238], [0.409, 2.323, 10.809], [4.172, 0.146, 9.091], [3.638, 6.281, 10.873], [8.085, 4.979, 11.633], [10.147, 6.413, 11.302], [0.301, 8.511, 12.919], [9.648, 7.868, 11.905], [7.96, 9.428, 8.329], [1.868, 2.255, 11.539], [7.808, 0.224, 10.716], [6.523, 4.466, 5.837], [3.907, 4.44, 5.7], [3.986, 0.092, 5.946], [8.04, 9.306, 9.951], [1.427, 7.761, 5.871], [8.323, 10.082, 6.902], [4.017, 4.944, 18.622], [2.928, 5.457, 12.05], [5.176, 6.732, 5.938], [1.083, 5.178, 8.524], [6.45, 5.825, 8.056], [5.37, 0.556, 8.085], [7.363, 1.456, 19.74], [5.956, 5.487, 20.181], [7.576, 4.182, 22.058], [0.622, 5.572, 18.24], [8.008, 6.492, 16.324], [9.329, 5.614, 20.136], [7.577, 7.963, 23.437], [0.582, 6.716, 21.856], [4.077, 4.188, 22.068], [5.827, 5.299, 22.341], [4.075, 7.966, 23.443], [6.51, 6.824, 15.114], [5.827, 0.054, 22.35], [0.577, 4.187, 22.067], [9.326, 1.417, 23.83], [3.793, 10.34, 18.084], [2.326, 1.422, 23.837], [4.076, 2.718, 23.461], [5.827, 1.419, 23.827], [0.62, 7.006, 19.609], [7.639, 6.955, 19.742], [2.581, 2.492, 19.627], [2.327, 9.114, 23.874], [2.327, 3.866, 23.88], [7.828, 3.217, 18.978], [9.577, 2.671, 16.823], [9.323, 3.862, 23.879], [0.58, 9.441, 22.057], [4.069, 1.469, 21.874], [0.317, 8.182, 17.617], [2.325, 6.672, 23.821], [9.368, 8.225, 19.788], [7.575, 1.464, 21.872], [4.988, 7.106, 17.644], [7.348, 2.341, 15.019], [7.794, 8.06, 17.761], [0.226, 3.21, 19.248], [5.945, 4.224, 18.402], [7.526, 0.19, 18.252], [4.065, 6.717, 21.857], [9.297, 9.573, 18.173], [0.579, 7.964, 23.442], [5.829, 9.11, 23.869], [2.327, 0.06, 22.355], [7.577, 9.437, 22.051], [5.842, 7.998, 19.827], [1.368, 9.732, 15.436], [4.075, 9.441, 22.057], [2.082, 9.302, 17.436], [0.576, 2.717, 23.462], [3.989, 1.075, 19.708], [9.328, 6.667, 23.809], [0.726, 1.368, 19.766], [9.327, 5.298, 22.341], [2.326, 5.304, 22.346], [4.152, 6.723, 19.654], [5.782, 0.189, 20.254], [5.83, 3.864, 23.88], [5.87, 4.119, 12.763], [2.263, 0.104, 20.31], [5.825, 6.67, 23.808], [0.578, 1.469, 21.875], [7.577, 2.715, 23.458], [2.256, 5.675, 20.272], [9.311, 0.528, 20.082], [9.325, 9.107, 23.867], [9.51, 5.158, 16.221], [9.4, 4.307, 18.199], [9.328, 0.054, 22.35], [9.064, 7.787, 15.322], [7.575, 6.711, 21.853], [2.13, 4.192, 18.683], [10.5, 1.93, 14.396], [5.827, 9.306, 18.042], [0.83, 3.797, 15.31], [0.878, 0.07, 13.532], [8.785, 10.297, 16.1], [0.605, 0.183, 18.121], [3.999, 6.176, 14.369], [5.449, 2.38, 19.06], [4.674, 7.288, 15.805], [3.002, 3.72, 14.14], [7.48, 8.974, 14.351], [3.02, 0.185, 12.517], [2.818, 7.786, 16.216], [0.684, 7.59, 15.166], [5.803, 4.288, 16.486], [2.11, 3.556, 16.879], [5.288, 3.236, 14.632], [7.647, 5.576, 18.163], [2.497, 7.939, 19.09], [5.399, 9.006, 15.749], [8.911, 1.568, 15.461], [4.853, 0.984, 14.544]]}, "structure_after_r2SCAN": {"cell_angstrom": [10.5, 10.5, 29.0], "elements": "O O Si Si Si Si O Si O O O Si O O O O O O O O Si Si Si Si O O O O O O O Si O O O O O O Si O Si O O O Si Si Si Si O O Si Si Si O O O Si O O O O O O Si Si Si O O O O O O Hf O O O Hf O Hf O O Hf Hf O Hf O O O O Hf O Hf Hf O O O O O O O O O O O O O O O O Hf O O Hf Hf O Hf O O O O Hf Hf Hf O Hf Hf Hf Hf O O O O O O Hf O O O O Hf Hf O O Hf O Dy Dy Dy O O O O Ta O Dy O O Dy O O Dy O O O Ta O", "tags": "0100001111100111010100100100001000100110110110111110111110110001001100001121112222212221222111221122212121111112122221121212122112112221121121211111111111111111111111", "positions_angstrom": [[1.488, 1.186, 6.919], [3.528, 1.402, 9.87], [5.208, 3.607, 6.263], [2.001, 6.512, 8.484], [0.108, 1.765, 7.614], [2.524, 10.424, 6.693], [10.49, 3.643, 11.22], [8.343, 0.878, 11.888], [1.334, 5.418, 14.099], [4.73, 1.597, 12.132], [7.692, 2.322, 11.857], [10.142, 4.735, 7.914], [2.964, 9.984, 8.212], [9.424, 8.608, 10.358], [4.573, 9.604, 10.216], [8.348, 0.11, 13.302], [0.076, 7.246, 5.12], [8.223, 7.734, 12.468], [6.92, 10.474, 6.132], [5.603, 9.501, 12.61], [5.449, 0.636, 6.466], [6.545, 5.991, 6.405], [2.771, 4.902, 13.5], [3.738, 6.014, 6.128], [5.057, 3.62, 7.88], [6.512, 3.804, 9.999], [7.717, 6.801, 5.649], [5.443, 2.107, 5.786], [2.614, 6.814, 5.296], [1.752, 9.341, 5.762], [2.46, 6.986, 9.95], [5.653, 4.68, 8.943], [9.348, 0.839, 7.104], [1.266, 7.563, 7.488], [6.713, 8.222, 10.33], [9.539, 5.99, 7.093], [3.376, 6.123, 7.713], [4.512, 7.375, 11.595], [9.512, 4.888, 10.81], [9.103, 8.836, 6.235], [4.642, 0.251, 13.152], [0.327, 1.817, 9.223], [10.342, 3.314, 7.133], [9.956, 0.994, 11.516], [6.952, 3.754, 11.58], [9.23, 7.217, 6.049], [3.27, 1.342, 11.457], [5.413, 8.638, 11.184], [4.54, 5.365, 9.89], [9.199, 4.61, 9.23], [0.355, 2.146, 10.802], [4.172, 0.146, 9.091], [3.614, 6.242, 10.852], [8.172, 4.827, 11.676], [10.204, 6.29, 11.194], [0.269, 8.371, 12.766], [9.635, 7.73, 11.75], [7.96, 9.428, 8.329], [1.763, 1.882, 11.582], [7.657, 0.067, 10.676], [6.523, 4.466, 5.837], [3.907, 4.44, 5.7], [3.986, 0.092, 5.946], [7.974, 9.175, 9.912], [1.427, 7.761, 5.871], [8.323, 10.082, 6.902], [4.039, 4.559, 18.205], [2.882, 5.332, 11.941], [5.176, 6.732, 5.938], [1.083, 5.178, 8.524], [6.45, 5.825, 8.056], [5.37, 0.556, 8.085], [7.382, 1.058, 19.369], [5.935, 5.081, 19.822], [7.586, 3.788, 21.68], [0.632, 5.174, 17.815], [7.801, 5.902, 15.975], [9.381, 5.233, 19.781], [7.587, 7.569, 23.059], [0.592, 6.323, 21.478], [4.087, 3.794, 21.69], [5.837, 4.905, 21.964], [4.085, 7.572, 23.065], [6.421, 6.579, 14.707], [5.837, -0.339, 21.972], [0.587, 3.793, 21.69], [9.336, 1.023, 23.452], [3.806, 9.976, 17.74], [2.336, 1.028, 23.46], [4.086, 2.324, 23.083], [5.837, 1.025, 23.45], [0.633, 6.595, 19.211], [7.66, 6.623, 19.391], [2.597, 2.114, 19.257], [2.337, 8.72, 23.496], [2.336, 3.473, 23.503], [7.815, 2.87, 18.749], [9.531, 2.182, 16.65], [9.333, 3.469, 23.501], [0.589, 9.047, 21.68], [4.079, 1.075, 21.497], [0.342, 7.81, 17.26], [2.335, 6.278, 23.443], [9.383, 7.833, 19.428], [7.585, 1.071, 21.494], [4.967, 6.772, 17.297], [7.23, 2.01, 14.925], [7.747, 7.668, 17.409], [0.266, 2.853, 18.943], [5.985, 3.868, 18.11], [7.549, -0.162, 17.848], [4.075, 6.323, 21.479], [9.297, 9.167, 17.807], [0.588, 7.57, 23.064], [5.839, 8.716, 23.491], [2.337, -0.334, 21.977], [7.587, 9.043, 21.673], [5.836, 7.6, 19.489], [1.365, 9.492, 15.188], [4.085, 9.048, 21.68], [2.095, 8.998, 17.114], [0.586, 2.324, 23.084], [4.004, 0.718, 19.334], [9.338, 6.273, 23.432], [0.732, 0.992, 19.405], [9.337, 4.904, 21.964], [2.336, 4.91, 21.968], [4.142, 6.335, 19.286], [5.799, -0.194, 19.864], [5.84, 3.47, 23.502], [5.872, 4.022, 12.692], [2.274, -0.273, 19.929], [5.835, 6.276, 23.43], [0.588, 1.075, 21.497], [7.586, 2.322, 23.08], [2.265, 5.28, 19.883], [9.309, 0.134, 19.719], [9.335, 8.714, 23.49], [9.348, 4.61, 15.934], [9.388, 3.909, 17.93], [9.338, -0.34, 21.973], [8.988, 7.195, 15.064], [7.585, 6.317, 21.476], [2.144, 3.796, 18.294], [10.361, 1.646, 14.169], [5.839, 8.959, 17.724], [0.702, 3.471, 15.063], [0.924, -0.104, 13.336], [8.852, 9.838, 15.761], [0.593, -0.197, 17.778], [3.996, 5.551, 14.342], [5.467, 1.979, 18.598], [4.644, 7.002, 15.489], [2.839, 3.323, 13.778], [7.5, 8.61, 14.247], [3.085, -0.035, 12.471], [2.803, 7.514, 15.818], [0.6, 7.347, 14.894], [6.114, 4.231, 16.169], [2.104, 3.103, 16.517], [5.206, 3.076, 14.47], [7.677, 5.217, 17.916], [2.513, 7.543, 18.721], [5.394, 8.735, 15.476], [8.802, 1.184, 15.239], [4.727, 0.82, 14.591]]}, "notes_on_the_results": {"known_limit": "Where our DFT code holds a lanthanide's 4f shell in the core, it uses pslibrary's PAW files with an added f projector. That projector was set by agreement with VASP, so a repeat in VASP isn't wholly independent. "}, "run_times": ["melt and quench of 2 cells with the learned potential PET-MAD, 64 runs (166 atoms): 2,088 to 6,981 s each on 4 vCPUs (AMD EPYC, Intel Xeon).", "r²SCAN relaxation in our DFT code, 127 runs (166 atoms): 126 to 1,321 s each on 16 vCPUs (AMD EPYC, Intel Xeon).", "HSE06 single point in our DFT code, 4 runs (166 atoms): 553 to 970 s each on 16 vCPUs (AMD EPYC, Intel Xeon)."]}